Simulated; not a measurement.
{"formula": "LiGaAs2O7", "space_group": "C2", "property": "quasiparticle band gap", "method": {"name": "G₀W₀ from r²SCAN, without phonons or spin–orbit coupling, but for the values that name the coupling", "program": "dft", "known_error": "In our tests on 25 oxides such as SnO₂, CaO and LaAlO₃, G₀W₀ from r²SCAN missed 12 measured band gaps by 0.4 eV on average, either way, and lay 0.3 above 13 edges of absorption."}, "notes": ["For the gap with spin–orbit coupling, each band edge is moved as the coupling moves it in r²SCAN.", "Excitons absorb light below this gap: by some tens of meV in a covalent semiconductor, by up to several tenths of an eV in an oxide, and by 1 to 4 eV where molecular ions or separate groups, such as NO₂⁻ or VO₄³⁻, hold them.", "The DFT code gives the quasiparticle levels, and our own scripts extrapolate them in plane waves and k-points and interpolate them onto a denser mesh of k-points.", "Coordinates of k are in the reciprocal axes of the conventional cell."], "values": {"band_gap_eV": 6.15, "gap_type": "indirect", "valence_top_at": "zone-boundary point k = (0, 0, 0.5)", "conduction_bottom_at": "Γ", "least_direct_gap_eV": 6.23, "least_direct_gap_at": "Γ", "numerical_error_eV": 0.07, "quasiparticle_weight_at_valence_top": 0.78, "quasiparticle_weight_at_conduction_bottom": 0.84, "gap_between_the_same_states_in_r²SCAN_eV": 3.77, "gap_between_the_same_states_with_bare_exchange_eV": 14.1, "band_gap_with_spin_orbit_eV": 6.16, "least_direct_gap_with_spin_orbit_eV": 6.24}, "structure": {"cell": {"a": 6.654, "b": 8.191, "c": 4.703, "beta": 104.17}, "sites": [["Li", "2a", 0, 0, 0], ["Ga", "2a", 0, 0.3752, 0], ["As", "4c", 0.2151, 0.7152, 0.4065], ["O", "2b", 0, 0.8014, 0.5], ["O", "4c", 0.1067, 0.1946, 0.2736], ["O", "4c", 0.1631, 0.5308, 0.2633], ["O", "4c", 0.25, 0.3578, 0.8336]], "relaxed_in": "r²SCAN", "starting_structure": "a calculated one from the Materials Project"}, "ground_state": {"method": "r²SCAN", "program": "dft", "energy_above_hull_meV_per_atom": 0, "band_gap_eV": 3.77, "magnetic_order": "none"}, "notes_on_the_results": {"notes": ["On 64 k-points, with the screening and the empty bands cut off at 100 eV, G₀W₀'s gap is an unconverged 5.91 eV. Extrapolating the mesh, from 24 and 64 points, changes that by −0.01 eV. Extrapolating the basis, by runs with harder PAW files and cutoffs of up to 260 eV on a coarser mesh, and by a remainder that is fitted to higher cutoffs in small cells, changes it by +0.26 eV. The numerical error is about ±0.07 eV, mostly from the basis.", "Spin–orbit coupling changes r²SCAN's gap by under 0.02 eV."]}, "run_times": {"this_property": ["G₀W₀@r²SCAN quasiparticle energies with their ground state, 4 runs (11 atoms): from 9 s (8 k-points, 326 bands, 100 eV screening cutoff) to 32 s (8 k-points, 646 bands, 165 eV screening cutoff) on 4 vCPUs (AMD EPYC), summing to 81 s.", "G₀W₀@r²SCAN quasiparticle energies with their ground state, 2 runs (11 atoms): 20 s (4×4×4 k-mesh, 326 bands, 100 eV screening cutoff) and 29 s (8 k-points, 1,231 bands, 260 eV screening cutoff) on 16 vCPUs (AMD EPYC).", "r²SCAN single point with band energies, 2 runs (11 atoms, 80 k-points): 7 s (bands at 1 k-point) and 8 s (bands at 24 k-points) on 4 vCPUs (AMD EPYC).", "r²SCAN+SOC single point with band energies (11 atoms, 80 k-points, with a search for the band edges over many further k-points): 12 s on 16 vCPUs (Intel Xeon).", "Together these used 23 vCPU-minutes."]}}